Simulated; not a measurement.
{"formula": "SrBi2O6", "space_group": "P-31m", "property": "the gap in a hybrid whose exact exchange follows the crystal's screening at every distance", "method": {"name": "a range-separated dielectric-dependent hybrid, starting from the crystal as relaxed in r²SCAN", "program": "dft", "run_in": "DD-RSH-CAM with spin–orbit coupling", "in_general": "DD-RSH-CAM (Chen et al., 2018, Phys. Rev. Materials 2, 073803) has full exact exchange at short range, and at long range a share 1/ε∞, by r²SCAN. Elements beyond Ni bring spin–orbit coupling, except beside some lanthanides. Zero-point motion is omitted. On 37 semiconductors without O or Cu, at measured cells, its mean error was 0.16 eV, and plain HSE06's 0.22. Many oxides' gaps are 0.5 to 1 eV too wide. The DFT code gives the permittivity, the screening and the levels. Our own scripts fit the range, and find the band edges, taking levels between the k-mesh's points from a like hybrid of shorter range."}, "notes": ["The DFT code calculated the crystal as relaxed in r²SCAN, with no atom moved, and made its orbitals self-consistent in the dielectric-dependent hybrid DD-RSH-CAM. Here its share of exact exchange falls from 100% at short range to 24.7% at long range, and the rest is PBE's. The share is half way down when two electrons are 0.36 Å apart."], "values": {"band_gap_by_DD-RSH-CAM_in_eV": 4.07, "excess_of_the_least_direct_gap_over_the_band_gap_by_DD-RSH-CAM_in_eV": 0.16, "electronic_permittivity_by_r²SCAN": 4.05, "inverse_range_of_the_screening_in_Å⁻¹": 1.32}, "structure": {"cell": {"a": 5.571, "c": 5.369}, "sites": [["Sr", "1a", 0, 0, 0], ["Bi", "2d", "1/3", "2/3", 0.5], ["O", "6k", 0.3706, 0, 0.2831]], "relaxed_in": "r²SCAN", "starting_structure": "a measured one from the Crystallography Open Database"}, "notes_on_the_results": {"notes": ["The share at long range is the inverse of the electronic permittivity, which by perturbation theory in r²SCAN is 4.05, the mean of the principal values 3.22, 4.46 and 4.46.", "The inverse range, μ = 1.32 Å⁻¹, is fitted to the screening, as calculated at 610 wavevectors in the random-phase approximation on r²SCAN's bands.", "Band gap in DD-RSH-CAM, with spin–orbit coupling: 4.07 eV, indirect, from a point near k = (0.25, 0.25, 0) to Γ. The least direct gap is 4.23 eV, at Γ. Without the coupling the band gap is the same. Here k is in the reciprocal axes of the conventional cell."]}, "run_times": {"this_calculation": ["r²SCAN DFPT permittivity and Born charges with their ground state (9 atoms, 5×5×5 k-mesh, 5×5×5 k-mesh for the density and further k-points of its own for the field's response): 9 s on 16 vCPUs (AMD EPYC).", "RPA@r²SCAN dielectric matrix at one q-point with its ground state (9 atoms, 3 k-points, 1,295 empty bands, 150 eV screening cutoff): 15 s on 16 vCPUs (AMD EPYC).", "DD-RSH-CAM single point (9 atoms, 80 k-points): 16 s on 16 vCPUs (AMD EPYC).", "DD-RSH-CAM's screened stand-in single point with band energies, 2 runs (9 atoms, 80 k-points): 23 s (bands at 1 k-point) and 68 s (bands at 3 k-points) on 16 vCPUs.", "r²SCAN+SOC single point with band energies (9 atoms, 4×4×4 k-mesh, with a search for the band edges over many further k-points): 6 s on 16 vCPUs (AMD EPYC).", "DD-RSH-CAM+SOC single point (9 atoms, 80 k-points): 1.7 min on 16 vCPUs (Intel Xeon).", "DD-RSH-CAM's screened stand-in+SOC single point with band energies, 2 runs (9 atoms, 80 k-points, bands at 1 k-point): 2.2 to 2.6 min each on 16 vCPUs.", "Together these used 2.3 vCPU-hours."]}}